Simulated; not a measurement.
{"formula": "KScCrBr6", "space_group": "C2/c", "property": "effective masses", "method": {"name": "r²SCAN+U+rVV10 without spin–orbit coupling or phonons, as the bare bands' conductivity masses, averaged over each edge's carriers at 300 K", "program": "The DFT code and BoltzTraP2 26.3.1"}, "notes": ["A carrier's mass is the harmonic mean over directions.", "The distance to the next band is the least at one k-point, among the states within 0.1 eV of the edge.", "A density-of-states mass is that of one band with both spins which would hold as many carriers.", "The moments are held in their order, which a real crystal may have lost at 300 K. Another order, even of nearly the same energy, can halve or double a heavy mass.", "Values are capped at 50 mₑ. A heavier mass is only rough, and the interpolation's noise can make it far too light.", "These masses can depend strongly on the U, and with the same U two codes differed by a quarter in one of our tests. Real carriers in such a crystal may hop as small polarons, which are left out.", "Coordinates of k are in the reciprocal axes of the conventional cell.", "The remaining notes are on the crystal's structure and ground state.", "In our tests on five chlorides and bromides, the gap in r²SCAN with a U was up to 1.5 eV too narrow.", "r²SCAN+U+rVV10 can choose the wrong magnetic order, or give one to a crystal that really has none.", "With a U, an order of the d orbitals can distort a crystal far more than it really does."], "caution": "Some of these results are doubtful; see the notes after them.", "values": {"electron_mass_mₑ": 23, "electron_masses_by_direction_mₑ": {"along b": 12, "at 18° from the normal to the bc plane": 24, "at 18° from c": "over 50"}, "electron_density_of_states_mass_mₑ": 9.9, "effective_density_of_conduction_states_at_300_K_per_cm3": 7.8e+20, "conduction_bottom_at": "zone-boundary point k = (0, 1, 0)", "distance_to_the_next_conduction_band_of_its_spin_eV": 0.0, "distance_to_the_conduction_bottom_of_the_other_spin_eV": 0.61, "hole_mass_mₑ": 29, "hole_masses_by_direction_mₑ": {"at 4° from a": 17, "along b": 26, "at 4° from the normal to the ab plane": "over 50"}, "hole_density_of_states_mass_mₑ": 8.3, "effective_density_of_valence_states_at_300_K_per_cm3": 6e+20, "valence_top_at": "Γ", "distance_to_the_next_valence_band_of_its_spin_eV": 0.0, "distance_to_the_valence_top_of_the_other_spin_eV": 1.76}, "structure": {"cell": {"a": 7.055, "b": 11.574, "c": 14.032, "beta": 92.73}, "sites": [["K", "4a", 0, 0, 0], ["Sc", "4e", 0, 0.3346, 0.25], ["Cr", "4e", 0, 0.6731, 0.25], ["Br", "8f", 0.1238, 0.4884, 0.8605], ["Br", "8f", 0.1739, 0.1935, 0.3667], ["Br", "8f", 0.1849, 0.1738, 0.8507]], "relaxed_in": "r²SCAN+U+rVV10 (U = 1 eV on Cr)", "starting_structure": "a calculated one from the Alexandria database"}, "ground_state": {"method": "r²SCAN+U+rVV10", "program": "dft", "energy_above_hull_meV_per_atom": 28, "magnetic_order": "ferromagnetic", "kind_of_order_is_decided_in_this_method": false}, "notes_on_the_results": {"notes": ["Electrons, whose edge lies at the zone-boundary point k = (0, 1, 0): 12.5 mₑ along b, 23.5 at 18° from the normal to the bc plane and 95 at 18° from c, with a harmonic mean of 22.6. Their density-of-states mass, that of one band with both spins which would hold as many carriers as all their valleys do, is 9.90 mₑ. At the edge's own wavevector, the next band of its spin lies 0.04 eV higher. Among the states within 0.1 eV of the edge, that vertical distance falls to zero. The other spin's edge lies about 0.61 eV higher.", "Holes, whose edge lies at Γ: 16.6 mₑ at 4° from a, 26.3 along b and 190 at 4° from the normal to the ab plane, with a harmonic mean of 29.0. Their density-of-states mass, that of one band with both spins which would hold as many carriers as all their valleys do, is 8.31 mₑ. At the edge's own wavevector, the next band of its spin lies 0.02 eV lower. Among the states within 0.1 eV of the edge, that vertical distance falls to zero. The other spin's edge lies about 1.76 eV lower.", "HSE06 puts the conduction bottom at zone-boundary point k = (0.5, 0.5, 0), so the electrons' masses may differ from these.", "The gap of these bands, 1.36 eV, is well under HSE06's, 2.89, but HSE06 can overstate the gaps of such compounds, so either may be the nearer.", "A check of the slopes at some points suggests that the interpolation makes the electrons about 8% too heavy.", "A check of the slopes at some points suggests that the interpolation makes the holes about 13% too heavy.", "The remaining notes are on the crystal's structure and ground state.", "The crystal's relaxation began in space group P-31c with 18 atoms in the primitive cell, and didn't keep that symmetry.", "The magnetic order is undecided, since the lowest states are too close to rank with confidence."], "on_the_method": {"known_error": "We have no test on magnets or on bands as narrow as its electrons' and holes', whose masses depend strongly on the functional and the U, and whose real carriers often hop as small polarons."}}, "run_times": {"this_property": ["r²SCAN+U+rVV10 single point with band energies, 4 runs (18 atoms, 144 k-points, spin-polarised): from 64 s (bands at 34 k-points) to 1.9 min (bands at 320 k-points) on 16 vCPUs (Intel Xeon), summing to 5.5 min.", "BoltzTraP2, band interpolation and Boltzmann transport (18 atoms, 4 bands, 73 irreducible k-points): 3 s on 4 vCPUs (AMD EPYC).", "Together these used 88 vCPU-minutes."]}}